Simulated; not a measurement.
{"formula": "Ta3N5", "space_group": "Cmcm", "property": "quasiparticle band gap", "method": {"name": "G₀W₀ from r²SCAN, without phonons or spin–orbit coupling, but for the values that name the coupling", "program": "dft", "known_error": "In our tests on nine chalcogenides, nitrides and silicides of early transition metals, G₀W₀ from r²SCAN missed the measured gap by 0.15 eV on average, and was usually too wide."}, "notes": ["For the gap with spin–orbit coupling, each band edge is moved as the coupling moves it in r²SCAN.", "The DFT code gives the quasiparticle levels, and our own scripts extrapolate them in plane waves and k-points and interpolate them onto a denser mesh of k-points.", "Coordinates of k are in the reciprocal axes of the conventional cell."], "structure": {"cell": {"a": 3.873, "b": 10.261, "c": 10.296}, "sites": [["Ta", "4c", 0, 0.1968, 0.25], ["Ta", "8f", 0, 0.1333, 0.56], ["N", "4c", 0, 0.763, 0.25], ["N", "8f", 0, 0.047, 0.1188], ["N", "8f", 0, 0.3079, 0.0741]], "relaxed_in": "r²SCAN", "starting_structure": "a measured one from the Crystallography Open Database"}, "values": {"band_gap_eV": 2.19, "gap_type": "indirect", "valence_top_at": "near k = (0.29, 0, 0)", "conduction_bottom_at": "zone-boundary point k = (0, 1, 0)", "least_direct_gap_eV": 2.45, "least_direct_gap_at": "near k = (0, 0.5, 0)", "numerical_error_eV": 0.07, "quasiparticle_weight_at_valence_top": 0.76, "quasiparticle_weight_at_conduction_bottom": 0.79, "gap_between_the_same_states_in_r²SCAN_eV": 1.6, "gap_between_the_same_states_with_bare_exchange_eV": 9.3, "band_gap_with_spin_orbit_eV": 2.2, "least_direct_gap_with_spin_orbit_eV": 2.45}, "ground_state": {"method": "r²SCAN", "program": "dft", "energy_above_hull_meV_per_atom": 0, "band_gap_eV": 1.6, "band_gap_with_spin_orbit_eV": 1.61, "magnetic_order": "none"}, "notes_on_the_results": {"notes": ["On 24 k-points, with the screening and the empty bands cut off at 100 eV, G₀W₀'s gap is an unconverged 1.85 eV. Extrapolating the mesh, from 12 and 24 points, changes that by +0.02 eV. Extrapolating the basis, by runs with harder PAW files and cutoffs of up to 260 eV on a coarser mesh, and by a remainder that is fitted to higher cutoffs in small cells, changes it by +0.32 eV. An edge lies between the mesh's points, where the correction is interpolated. The numerical error is about ±0.07 eV, mostly from the basis.", "Spin–orbit coupling changes r²SCAN's gap by under 0.02 eV."]}, "run_times": {"this_property": ["G₀W₀@r²SCAN quasiparticle energies with their ground state, 5 runs (16 atoms): from 34 s (4 k-points, 528 bands, 100 eV screening cutoff) to 9.3 min (24 k-points, 528 bands, 100 eV screening cutoff) on 4 vCPUs (AMD EPYC), summing to 19 min.", "G₀W₀@r²SCAN quasiparticle energies with their ground state (16 atoms, 4 k-points, 2,053 bands, 260 eV screening cutoff): 11 min on 16 vCPUs (Intel Xeon).", "r²SCAN single point with band energies, 2 runs (16 atoms, 48 k-points): 6 s (bands at 2 k-points) and 10 s (bands at 9 k-points) on 4 vCPUs (AMD EPYC).", "r²SCAN+SOC single point with band energies (16 atoms, 48 k-points, with a search for the band edges): 3.1 min on 16 vCPUs (Intel Xeon).", "Together these used 4.9 vCPU-hours."]}}